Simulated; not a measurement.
{"formula": "BaTa2O6", "space_group": "Pbam", "property": "Seebeck coefficient against doping and temperature", "of": {"carriers": "electrons"}, "method": {"name": "Boltzmann equation at a constant relaxation time, on HSE06's bands with spin–orbit coupling, as our own script fitted them to its levels and r²SCAN's", "program": "The DFT code and BoltzTraP2 26.3.1", "known_error": "In our only tests with gaps over 1 eV in r²SCAN, on three oxides and TiCoSb, whose gaps reach 2.2 eV, it fell short of all 14 measured coefficients, typically by a third. Our checks add no k-points between the lines that a note describes, so a value can occasionally be off by several times what they show, above all where many bands cross near an edge, as in a supercell."}, "notes": ["Each mass is that of one parabolic band with as many electrons and the same conductivity or Seebeck coefficient.", "The values without an axis are for grains of all orientations side by side.", "While one sign of carrier conducts, the coefficient depends on how the relaxation time changes with energy, and not on its length. The second set of values has scattering in proportion to the density of states, which in doped crystals missed measurements by more, nearly always falling short, and sometimes had the wrong sign.", "Doping only moves the Fermi level in the static crystal's bands, which is crude at 10²¹ per cm³. Phonon drag and polarons are left out, and whether the crystal can be so doped or so heated isn't calculated.", "The remaining notes are on the crystal's structure and ground state.", "In a wide-gap oxide of Ti, V, Nb, Ta, Mo or W, the gap in r²SCAN is typically 0 to 15% below the measured edge of absorption, by our tests."], "caution": "Some of these results are doubtful; see the notes after them.", "structure": {"cell": {"a": 6.097, "b": 10.448, "c": 3.916}, "sites": [["Ba", "2a", 0, 0, 0], ["Ta", "4h", 0.0514, 0.3502, 0.5], ["O", "4g", 0.0862, 0.3473, 0], ["O", "4h", 0.1185, 0.8027, 0.5], ["O", "4h", 0.1959, 0.5359, 0.5]], "relaxed_in": "r²SCAN", "starting_structure": "a guess, made by putting other elements into another crystal's structure, and relaxing or resizing it with learned potentials"}, "values": {"net_doping_per_cm3": [1e+18, 1e+19, 1e+20, 1e+21], "seebeck_coefficient_microvolt_per_K": {"300 K": [-586, -388, -196, -64], "600 K": [-674, -475, -280, -112], "900 K": [-726, -527, -331, -148]}, "seebeck_coefficient_with_scattering_by_density_of_states_microvolt_per_K": {"300 K": [-554, -356, -166, -29], "600 K": [-628, -430, -235, -75], "900 K": [-678, -480, -284, -113]}, "seebeck_coefficient_by_axis_microvolt_per_K": {"a": {"300 K": [-569, -371, -179, -41], "600 K": [-643, -445, -249, -71], "900 K": [-681, -483, -285, -94]}, "b": {"300 K": [-589, -391, -196, null], "600 K": [-657, -458, -261, null], "900 K": [-696, -497, -299, null]}, "c": {"300 K": [-590, -392, -201, -72], "600 K": [-685, -487, -292, -125], "900 K": [-741, -543, -346, -161]}}, "conductivity_over_relaxation_time_1e18_per_ohm_m_s": {"300 K": [0.018, 0.18, 1.8, 20], "600 K": [0.019, 0.19, 1.9, 20], "900 K": [0.019, 0.19, 1.9, 20]}, "conductivity_over_relaxation_time_by_axis_1e18_per_ohm_m_s": {"a": {"300 K": [0.0091, 0.09, 0.89, 6.9], "600 K": [0.0081, 0.08, 0.79, 6.1], "900 K": [0.0069, 0.069, 0.67, 5.2]}, "b": {"300 K": [0.011, 0.12, 1.2, null], "600 K": [0.012, 0.12, 1.2, null], "900 K": [0.011, 0.11, 1.0, null]}, "c": {"300 K": [0.033, 0.33, 3.4, 42], "600 K": [0.037, 0.37, 3.8, 44], "900 K": [0.04, 0.4, 4.1, 44]}}, "fermi_level_above_the_conduction_band_bottom_eV": {"300 K": [-0.11, -0.05, 0.02, 0.19], "600 K": [-0.27, -0.15, -0.03, 0.17], "900 K": [-0.46, -0.28, -0.09, 0.15]}, "conductivity_mass_in_electron_masses": {"300 K": [1.6, 1.6, 1.5, 1.4], "600 K": [1.5, 1.5, 1.5, 1.4], "900 K": [1.5, 1.5, 1.5, 1.4]}, "seebeck_mass_in_electron_masses": {"300 K": [2.1, 2.0, 2.0, 2.2], "600 K": [2.0, 2.0, 2.0, 2.1], "900 K": [2.0, 2.0, 2.0, 2.0]}, "highest_power_factor_over_relaxation_time_1e10_W_per_m_K2_s": {"300 K": 8.2, "600 K": 25, "900 K": 43}, "doping_at_that_power_factor_per_cm3": {"300 K": 1e+21, "600 K": 9e+20, "900 K": 1e+21}, "seebeck_coefficient_at_that_power_factor_microvolt_per_K": {"300 K": -64, "600 K": -119, "900 K": -148}, "with_a_coefficient_of_at_least_100_microvolt_per_K": {"highest_power_factor_over_relaxation_time_1e10_W_per_m_K2_s": {"300 K": 7.8}, "doping_at_that_power_factor_per_cm3": {"300 K": 3e+20}, "seebeck_coefficient_at_that_power_factor_microvolt_per_K": {"300 K": -128}}, "gap_of_these_bands_eV": 4.45}, "ground_state": {"method": "r²SCAN", "program": "dft", "energy_above_hull_meV_per_atom": 0, "magnetic_order": "none"}, "notes_on_the_results": {"notes": ["The bands are r²SCAN's, corrected by a fit to HSE06's own levels at 39 k-points. Near the edges the fit misses a point that is left out of it by about 2 meV, on average.", "The bands have a gap of 4.45 eV, against a gap of 3.45 eV in r²SCAN with spin–orbit coupling.", "Within 0.3 eV of their bottom, the conduction bands have minima at Γ (one valley) and at Γ (one valley, 0.17 eV higher).", "The sums count the calculated bands' states within 1.2 eV of the band edges, with BoltzTraP2's limit on the Fermi function's argument (fd._FD_XMAX) set to 60. For the second set, our script finds the mean squared velocity at each energy in bins of 0.005 meV, on up to eight randomly shifted k-meshes.", "BoltzTraP2 interpolated the bands from 409 k-points that symmetry leaves distinct, and misses further points near the edges by about 1 meV. The crystal's lattice planes lie up to 10.4 Å apart, so each k-point near a band edge was put on a line of 12 across the zone, at right angles to those planes. As a check, the sums were repeated with lines of half as many, and with a Fourier series that is smoother from one line to the next, each time with other random shifts. That changes the given tables of Seebeck coefficients and conductivities by 5% or less, with a coefficient's size taken as at least 86 μV/K and at most 500. Any that it changes by over 5%, or doesn't give, is null, as is an axis's coefficient wherever its conductivity is. So is any mass or power factor that rests on one, or itself changes by over 10%, or whose best doping isn't settled.", "The highest power factor is sought among the dopings of 10¹⁷ to 10²¹ per cm³ that give the coefficient the carriers' own sign, and leave the Fermi level within 0.5 eV of the gap. At 300 and 900 K it is still rising at one of those limits. At 300 K its coefficient is under 100 μV/K in size, so the carriers' own conduction of heat would leave a poor thermoelectric."]}, "run_times": {"this_property": ["r²SCAN+SOC single point with band energies, 9 runs (18 atoms, 40 k-points): from 14 s (bands at 9 k-points) to 94 s (bands at 74 k-points) on 16 vCPUs, summing to 5.2 min.", "Gaussian-process model of a hybrid's correction to the bands, 3 runs: 1 s each on 4 vCPUs (AMD EPYC), summing to 3 s.", "HSE06+SOC single point with band energies, 3 runs (18 atoms, 20 k-points, light settings): from 2.1 min to 2.5 min (both of those: bands at 9 k-points) on 16 vCPUs (AMD EPYC), summing to 7.2 min.", "BoltzTraP2, band interpolation and Boltzmann transport, 3 runs (18 atoms, 16 bands): from 16 s to 26 s (both of those: 409 irreducible k-points) on 4 vCPUs (AMD EPYC), summing to 64 s.", "BoltzTraP2, band interpolation and search for valleys (18 atoms, 16 bands, 195 irreducible k-points): 5 s on 4 vCPUs (AMD EPYC).", "Together these used 3.4 vCPU-hours."]}}